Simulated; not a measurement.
{"formula": "AgBiCr2O8", "space_group": "I-4", "property": "orbital make-up of the electronic states", "method": {"name": "r²SCAN, with Löwdin's projections of the states", "program": "our DFT code", "known_error": "In our tests on 61 crystals, our DFT code and VASP agreed within 0.05 eV on a centre and 1 point on a share nine times in ten, but another choice of orbitals often changes a share by 10 to 60% of itself, and typically moves a centre by 0.1 eV, or by 0.3 for an early metal's d and 0.7 for a metal's p."}, "notes": ["Our DFT code projects the states on free atoms' orbitals, made orthogonal by Löwdin's method, and our own script averages over energy, so counts and shares are approximate.", "A shell's centre is the mean energy of the middle 80% of its filled states, over all its element's atoms, and its marks are the means around their 10% and 90% points. Its count includes its share of the bonds, so a formally empty shell has one too.", "What a shell has below the lowest energy that is counted, as in the 2s bands of N, O and F, is left out, so its count can be short.", "Energies are from the valence-band top, and states are counted down to −12 eV, or −17 for Bi 6s. A shell may have gaps between its marks, so its centre is a mean and needn't be a level. Weight in a distant band can pull a mark far out, and the centre too.", "The shares of the highest filled and the lowest empty state are means over any states that are degenerate with them. Those within 0.3 eV can differ, since a flatter band nearby can outweigh that state.", "The rest of the states lies in shells that aren't named, such as most elements' outer s, or in no orbital, as between the atoms. Most metals' empty p shells aren't projected on, so their neighbours' counts and shares take in part of that weight.", "These states are calculated without spin–orbit coupling, which would split Bi 6p.", "The remaining notes are on the crystal's structure and ground state.", "The gap in r²SCAN is typically 20 to 30% too narrow, by our tests.", "With spin–orbit coupling a gap in r²SCAN is usually too narrow, so it needn't be nearer the real one than the gap without."], "structure": {"cell": {"a": 5.068, "c": 11.632}, "sites": [["Ag", "2a", 0, 0, 0], ["Bi", "2c", 0, 0.5, 0.25], ["Cr", "2b", 0, 0, 0.5], ["Cr", "2d", 0, 0.5, 0.75], ["O", "8g", 0.1232, 0.2399, 0.4202], ["O", "8g", 0.1296, 0.7436, 0.8258]], "relaxed_in": "r²SCAN", "starting_structure": "a measured one from the Crystallography Open Database"}, "values": {"filled_shells": {"Ag 4d": {"electrons_per_atom": 9.8, "centre_eV": -0.92, "lower_mark_eV": -3.0, "upper_mark_eV": -0.1}, "Bi 6s": {"electrons_per_atom": 1.8, "centre_eV": -8.53, "lower_mark_eV": -9.8, "upper_mark_eV": -1.5}, "Bi 6p": {"electrons_per_atom": 1.1, "centre_eV": -4.72, "lower_mark_eV": -5.7, "upper_mark_eV": -2.1}, "Cr 3d": {"electrons_per_atom": 3.9, "centre_eV": -4.37, "lower_mark_eV": -5.5, "upper_mark_eV": -2.1}, "O 2p": {"electrons_per_atom": 4.7, "centre_eV": -3.04, "lower_mark_eV": -5.2, "upper_mark_eV": -0.9}}, "shares_within_0.3_eV_of_the_valence_band_top_percent": {"Ag 4d": 59, "O 2p": 36, "Cr 3d": 3, "the rest": 2}, "shares_within_0.3_eV_of_the_conduction_band_bottom_percent": {"Cr 3d": 54, "O 2p": 27, "Bi 6p": 9, "Ag 4d": 1, "the rest": 9}, "shares_of_the_highest_filled_state_percent": {"Ag 4d": 57, "O 2p": 38, "Cr 3d": 3, "the rest": 2}, "shares_of_the_lowest_empty_state_percent": {"Cr 3d": 54, "O 2p": 24, "Bi 6p": 15, "Ag 4d": 1, "the rest": 6}}, "ground_state": {"method": "r²SCAN", "program": "our DFT code", "energy_above_hull_meV_per_atom": 0, "magnetic_order": "none"}, "run_times": {"this_property": ["Our DFT code, r²SCAN single point with density of states (12 atoms, 6×6×6 k-mesh, 12×12×12 k-mesh for the density of states): 29 s on 16 vCPUs (Intel Xeon)."]}}